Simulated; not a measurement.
{"title": "Diffusion of K through Ta₅N₆, as an interstitial", "series": ["Guests in Ta₅N₆, between the sites", "K in conducting nitrides, between the sites"], "method": "Plane-wave PAW DFT in our DFT code, in a neutral periodic cell of the ideal crystal, of fixed size, at 0 K, with no zero-point energy or spin–orbit coupling. The learned potentials PET-MAD-S 1.6 and PET-OMat-S 1.0 proposed starting structures, and give none of the values. r²SCAN relaxed them with quicker settings: a 2×2×1 k-mesh, a smearing of 0.2 eV, coarser grids, larger cores for a host's late metals, and plane waves that fade out around 390 eV. r²SCAN's energies are single points at those structures, on a 7×7×3 mesh (interpolated from a coarser one) with that cutoff at 510 eV and a search for lower electronic and magnetic states, and are extrapolated from a smearing of 0.1 eV to none. PBEsol, RPBE and optB86b-vdW gave single points on the coarse mesh, with spin only where r²SCAN has moments and with those structures stretched to each one's own lattice, and take r²SCAN's correction for the mesh. As a second code, VASP repeated r²SCAN's single points on the coarse mesh, at 600 eV and with its own PAW datasets, and takes the same correction. It's left out where its run seems to have lost the guest's moment, or didn't converge. Tantalum has 13 valence electrons.", "search": "As the barrier was high, each potential led a search of its own. In the one that is kept, the potential found 41 forms and tried 110 paths between them. Over both, r²SCAN made 44 relaxations, screened the saddles that could matter by single points, and made 18 climbing-image elastic bands, from bent starts. No saddle's vibrations were calculated. The search lets the guest push out a host atom that stays near, but adds no other defect to the ideal crystal. This is diffusion through the perfect lattice, while in a real film grain boundaries are often much faster.", "definitions": "The migration barrier is the highest saddle of the lowest path found on which the guest can travel without end, over the defect's lowest form. The highest saddle over the guest's own element is the solution energy plus the barrier. The guest comes from body-centred cubic K. A relaxation volume is by how much the defect would swell the crystal at a fixed shape (which the bulk modulus also assumes), and directions are on the conventional cell's three axes.", "known_errors": "Interstitials' barriers in compounds haven't been checked against measurements. In tests, a final mesh 1.6 times as dense moved 9 barriers by 0.01 eV on average (0.4% of their size, and 0.03 eV at most), and 21 vacancies' formation energies by 0.03 eV on average (1.4% of their size, and 0.13 eV at most). Cells of twice the size moved 14 barriers by 0.09 eV on average (3.0% of their size, and 0.39 eV at most), and 12 vacancies' formation energies by 0.07 eV on average (2.3% of their size, and 0.29 eV at most). VASP in our DFT code's place moved 7 barriers by 0.01 eV on average (0.3% of their size, and 0.02 eV at most), and 4 vacancies' formation energies by 0.01 eV on average (0.3% of their size, and 0.02 eV at most). The search can miss a lower path or form. Of 53 routes that a test searched again, twice as hard and with other potentials, 4 ended with a saddle or a resting form over 0.1 eV lower, and 2 with one that much higher, by up to 23% of the barrier. ", "host": {"name": "Ta₅N₆", "structure": "Nb₅N₆ type, with ordered metal vacancies", "space_group": "P6_3/mcm (193)", "r²SCAN lattice constants, Å": [5.186, 5.186, 10.42], "r²SCAN bulk modulus, GPa": 306, "supercell": "176 sites, at least 10.37 Å from their images", "formation energy, eV per atom": {"r²SCAN": -1.3, "PBEsol": -1.31, "RPBE": -0.93, "optB86b-vdW": -1.3, "r²SCAN in VASP": -1.31}, "r²SCAN mean Bader charges, e": {"Ta": 2.05, "N": -1.71}}, "values": {"migration barrier, eV": {"PBEsol": 4.47, "RPBE": 3.93, "r²SCAN in VASP": 4.34}, "solution energy, eV": {"r²SCAN": 3.75, "PBEsol": 3.62, "RPBE": 4.25, "optB86b-vdW": 3.42, "r²SCAN in VASP": 3.73}, "highest saddle over the guest's own element, eV": {"r²SCAN": 8.07, "PBEsol": 8.09, "RPBE": 8.17, "optB86b-vdW": 7.73, "r²SCAN in VASP": 8.08}, "directions": "That barrier is for travel within the (0 0 1) plane or any equivalent.", "migration barrier in all three dimensions (an upper bound), eV": {"RPBE": 7.74, "optB86b-vdW": 8.15, "r²SCAN in VASP": 8.37}}, "rates": {"about": "Each is log₁₀ of a rate in s⁻¹, as ν exp(−E/kT) with that functional's energy. ν is 6.2 THz, the frequency in a sine-shaped well of the limiting hop's r²SCAN height, length and mass. That leaves out the entropy and the number of equivalent hops, which can add two or more decades, and an error of 0.1 eV is 0.75 decades at 400 °C.", "one interstitial's passages over the highest saddle": {"100 °C": {"r²SCAN": -45.4, "PBEsol": -47.6, "RPBE": -40.2, "optB86b-vdW": -45.4}, "400 °C": {"r²SCAN": -19.5, "PBEsol": -20.7, "RPBE": -16.6, "optB86b-vdW": -19.5}, "800 °C": {"r²SCAN": -7.5, "PBEsol": -8.2, "RPBE": -5.6, "optB86b-vdW": -7.4}}}, "the lowest form, in r²SCAN": {"form": "The guest lies off the sites, 2.18 Å from the nearest.", "guest's nearest atoms' distances, Å": {"N": [2.32, 2.32, 2.33, 2.33, 2.33, 2.33]}, "guest's Bader charge, e": 0.61, "guest's Bader volume, Å³": 11.1, "guest's moment, μB": 0.0, "relaxation volume, Å³": 13.6, "atoms around the guest (x y z from it, Å)": "N -0.95 -1.64 1.34; N 0.95 1.64 -1.33; N -1.90 -0.01 -1.35; N 0.94 -1.66 -1.35; N -0.94 1.66 1.35; N 1.90 0.02 1.35; Ta -2.70 -1.55 0.00; Ta 0.00 -3.11 0.00; Ta 0.00 3.11 0.00; Ta 2.70 1.55 0.00; Ta -2.73 1.58 0.00; Ta 2.73 -1.57 0.00; Ta -1.68 0.01 2.66; Ta 0.85 -1.45 2.66; Ta -0.85 1.45 -2.66; Ta 1.68 -0.01 -2.66; Ta -0.85 -1.48 -2.66; Ta 0.85 1.48 2.66"}, "the highest saddle, in r²SCAN": {"on a hop in which": "the guest moves 2.9 Å", "guest's nearest atoms' distances, Å": {"N": [2.1, 2.1, 2.62, 2.62, 2.63, 2.63]}, "guest's Bader charge, e": 0.68, "guest's Bader volume, Å³": 12.6, "guest's moment, μB": 0.0, "relaxation volume, Å³": 20.7, "atoms around the guest (x y z from it, Å)": "N -0.62 -1.07 1.70; N 0.62 1.07 -1.70; N -0.42 2.24 1.30; N 2.15 0.75 1.30; N 0.42 -2.24 -1.31; N -2.15 -0.76 -1.31; Ta 1.39 2.41 -0.06; Ta -1.39 -2.41 0.06; Ta 0.39 0.68 2.74; Ta -0.40 -0.69 -2.74; N 3.04 -0.63 -1.38; N -2.06 2.32 -1.38; N -3.05 0.62 1.38; N 2.06 -2.33 1.38"}, "path": {"about": "Energies here are r²SCAN's with the quicker settings, over form A, which is the lowest with the final ones. These hops can be repeated without end in this periodic cell, if perhaps not in an endless crystal, and each round advances the guest by 7.78 Å along [1 0 0] on average.", "forms": {"A": {"energy, eV": 0.0, "form": "The guest lies off the sites, 2.18 Å from the nearest."}, "B": {"energy, eV": 1.01, "form": "The guest lies off the sites, 2.15 Å from the nearest. Empty or shared site: Ta (6.0 Å from the guest). An atom of Ta (5.2 Å from the guest) lies off the sites, 2.11 Å from an atom of N."}, "C": {"energy, eV": 1.75, "form": "The guest lies off the sites, 2.06 Å from the nearest. Empty or shared sites: Ta (2.9 Å from the guest), Ta (5.9 Å from the guest). An atom of Ta (4.9 Å from the guest) lies off the sites, 1.94 Å from an atom of N. An atom of Ta (4.9 Å from the guest) lies off the sites, 1.98 Å from an atom of N."}, "D": {"energy, eV": 1.95, "form": "The guest is on a site of Ta, 0.06 Å from its centre. Empty or shared site: Ta (2.9 Å from the guest). An atom of Ta (3.0 Å from the guest) lies off the sites, 2.03 Å from an atom of N. An atom of Ta (3.0 Å from the guest) lies off the sites, 2.14 Å from an atom of N."}}, "hops": [{"from": "B", "to": "C", "in which": "an atom of Ta moves 2.52 Å", "top, eV": 3.73}, {"from": "C", "to": "D", "in which": "the guest moves 2.9 Å", "top, eV": 4.4}, {"from": "D", "to": "D", "in which": "the guest moves 2.9 Å", "top, eV": 4.56}, {"from": "D", "to": "C", "in which": "the guest moves 2.9 Å", "top, eV": 4.4}, {"from": "C", "to": "B", "in which": "an atom of Ta moves 2.52 Å", "top, eV": 3.73}]}, "notes_on_the_results": {"doubts": ["In r²SCAN this ideal crystal would gain by forming vacancies at any chemical potentials, so a real one probably differs from it, and nothing is given for an equilibrium."]}, "run_times": ["r²SCAN relaxation of the perfect supercell, in our DFT code (176 atoms): 78 s on 16 vCPUs (AMD EPYC).", "r²SCAN single points at the full cutoff, on the fine mesh with a search for lower electronic states, and on the coarse mesh, in our DFT code (176 atoms): 936 s on 32 vCPUs (Intel Xeon).", "single points in PBEsol, RPBE, optB86b-vdW, in our DFT code (176 atoms): 136 s on 8 vCPUs (AMD EPYC).", "relaxations of a reference crystal or molecule in each functional, in our DFT code, 8 runs (1 to 22 atoms): 5 to 45 s each on 8 vCPUs (AMD EPYC).", "a search for forms and paths with the learned potential PET-MAD-S 1.6, which only proposes structures (177 atoms): 4,298 s on 8 vCPUs (Intel Xeon).", "a stretch of the search for the lowest path, which is many r²SCAN relaxations and elastic bands, in our DFT code, 2 runs (177 atoms): 198 to 628 s each on one H100.", "a search for forms and paths with the learned potential PET-OMat-S 1.0, which only proposes structures (177 atoms): 2,599 s on 8 vCPUs (Intel Xeon).", "r²SCAN single points at the full cutoff, on the fine mesh with a search for lower electronic states, and on the coarse mesh, in our DFT code, 4 runs (177 atoms): 42 to 55 s each on one H100.", "single points in PBEsol, RPBE, optB86b-vdW, in our DFT code (177 atoms): 25 s on one H100."]}